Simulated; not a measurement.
{"formula": "LiO2", "space_group": "Immm", "property": "relaxed structure and formation energy", "method": {"name": "r²SCAN", "program": "dft", "known_error": "On oxides and halides in our tests, it missed measured formation enthalpies by 0.07 eV per atom and volumes by 1% on average. Its competing phases and elements may have used any of our builds. Put on one zero, their energies agreed within 0.13 meV per atom in nine of ten, but about one magnetic run in fifty ended in another state."}, "notes": ["A learned potential took the relaxation's first steps, and DFT finished it. No distortion of lower symmetry was looked for, except any that an order of spins or orbitals brings, so the crystal may be unstable against one.", "The hull is built from a list of measured and predicted phases of these elements, in the same method. Most of those were relaxed by a learned potential and then loosely by DFT, which in a few left the potential's cell as it was.", "The states at the Fermi level are averaged over about 0.1 eV.", "The formation energy is relative to bcc Li and O₂ molecules."], "values": {"formation_energy_eV_per_atom": -0.907, "energy_above_hull_meV_per_atom": 121, "cohesive_energy_eV_per_atom": 3.33, "band_gap_eV": 0.0, "states_at_fermi_level_per_eV_per_atom": 0.33, "unenhanced_sommerfeld_coefficient_mJ_per_K2_per_mol_of_atoms": 0.78, "density_g_per_cm3": 2.39, "volume_Å3_per_atom": 9.03, "magnetic_order": "none", "dimensions_of_bonding": 3, "is_polar": false, "nearest_neighbours_Å": {"O–O": 1.33, "Li–O": 2.14}, "neighbours": {"Li": "8 O (4 at 2.14 and 4 at 2.16 Å)", "O": "1 O at 1.33 Å and 4 Li (2 at 2.14 and 2 at 2.16 Å)"}, "shortest_distances_of_other_pairs_Å": {"Li–Li": 2.72}, "lowest_mixture_of_other_formulas": [{"formula": "Li2O2", "space_group": "P6_3/mmc", "share_of_atoms": 0.667, "formation_energy_eV_per_atom": -1.528, "structure_is_from": "the Materials Project"}, {"formula": "O2", "space_group": "C2/m", "share_of_atoms": 0.333, "formation_energy_eV_per_atom": -0.028, "structure_is_from": "the Materials Project"}], "energy_above_that_mixture_meV_per_atom": 121}, "measured": ["Measured on LiO2 (Fm-3m): volume 8.59 Å³/atom (diffraction)."], "structure": {"cell": {"a": 3.803, "b": 4.904, "c": 5.811}, "sites": [["Li", "4i", 0, 0, 0.2339], ["O", "8n", 0.3253, 0.2318, 0]], "relaxed_in": "r²SCAN", "before_relaxation": {"source": "a calculated one from the Alexandria database", "space_group": "Immm", "cell": {"a": 3.864, "b": 5.026, "c": 5.869}, "sites": [["Li", "4i", 0, 0, 0.2334], ["O", "8n", 0.3252, 0.2347, 0]]}}, "notes_on_the_results": {"notes": ["Through its 8 O, Li shares faces with 2 Li, edges with 4 Li, and corners with 8 Li.", "Another structure of this formula, one from the Materials Project in space group Pnnm, lies 80 meV per atom below the crystal. That structure has a formation energy of −0.988 eV per atom and 8.9 Å³ per atom, and is listed with 6 atoms in its primitive cell. On its own mesh of k-points, that structure's gap is 0.4 eV in r²SCAN (a full calculation may find another magnetic order, and a gap that differs by about 1 eV). The Materials Project or the COD lists a sample in that space group.", "No lower state came from starting with parallel or opposed spins."]}, "run_times": {"relaxation_and_ground_state": ["The learned potential PET-MAD, first guess at the structure, which DFT may not use (6 atoms): 20 s on 4 vCPUs (AMD EPYC).", "r²SCAN single point, 8 runs: from 5 s (6 atoms, 576 k-points, light settings) to 13 s (6 atoms, 576 k-points, spin-polarised, light settings) on 4 vCPUs (AMD EPYC), summing to 67 s.", "r²SCAN single point, 2 runs (12 atoms, 288 k-points, spin-polarised, light settings): 6 to 8 s each on 16 vCPUs (AMD EPYC).", "r²SCAN relaxation (6 atoms, 720 k-points, 10 steps): 14 s on 4 vCPUs (AMD EPYC).", "r²SCAN relaxation (6 atoms, 1,728 k-points, 7 steps): 9 s on 16 vCPUs (AMD EPYC).", "r²SCAN single point with band energies (6 atoms, 768 k-points, bands at 605 k-points): 5 s on 16 vCPUs (AMD EPYC).", "Together these used 14 vCPU-minutes."]}}